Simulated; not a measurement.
{"formula": "GaGeSe", "space_group": "R-3m", "property": "Seebeck coefficient against doping and temperature", "of": {"carriers": "holes"}, "method": {"name": "Boltzmann equation at a constant relaxation time, on r²SCAN's bands with spin–orbit coupling and without rVV10", "program": "The DFT code and BoltzTraP2 26.3.1", "known_error": "In our tests on 18 doped crystals with gaps under 1 eV in r²SCAN, it missed 76 measured coefficients by 24 μV/K in the median, and nine in ten by under 100. Our checks add no k-points between the lines that a note describes, so a value can occasionally be off by several times what they show, above all where many bands cross near an edge, as in a supercell."}, "notes": ["Each mass is that of one parabolic band with as many holes and the same conductivity or Seebeck coefficient. Those are of the holes alone, and count the undoped crystal's own among them.", "The values without an axis are for grains of all orientations side by side.", "While one sign of carrier conducts, the coefficient depends on how the relaxation time changes with energy, and not on its length. The second set of values has scattering in proportion to the density of states, which in doped crystals missed measurements by more, nearly always falling short, and sometimes had the wrong sign.", "Doping only moves the Fermi level in the static crystal's bands, which is crude at 10²¹ per cm³. Phonon drag and polarons are left out, and whether the crystal can be so doped or so heated isn't calculated."], "caution": "Some of these results are doubtful; see the notes after them.", "values": {"net_doping_per_cm3": [1e+18, 1e+19, 1e+20, 1e+21], "seebeck_coefficient_microvolt_per_K": {"300 K": [411, 228, 87, 31], "600 K": [526, 333, 160, 59], "900 K": [302, 395, 216, 83]}, "seebeck_coefficient_with_scattering_by_density_of_states_microvolt_per_K": {"300 K": [317, 138, 41, 20], "600 K": [416, 245, 91, 35], "900 K": [-293, 263, 139, 47]}, "seebeck_coefficient_by_axis_microvolt_per_K": {"a": {"300 K": [480, 288, 102, 35], "600 K": [564, 368, 180, 65], "900 K": [285, 422, 238, 91]}, "c": {"300 K": [380, 196, 71, 24], "600 K": [494, 302, 135, 45], "900 K": [324, 363, 185, 63]}}, "conductivity_over_relaxation_time_1e18_per_ohm_m_s": {"300 K": [0.098, 0.92, 7.0, 44], "600 K": [0.072, 0.71, 6.1, 44], "900 K": [0.09, 0.6, 5.5, 43]}, "conductivity_over_relaxation_time_by_axis_1e18_per_ohm_m_s": {"a": {"300 K": [0.045, 0.48, 5.5, 46], "600 K": [0.05, 0.5, 5.0, 46], "900 K": [0.075, 0.49, 4.8, 45]}, "c": {"300 K": [0.2, 1.8, 9.9, 40], "600 K": [0.12, 1.1, 8.3, 39], "900 K": [0.12, 0.82, 6.9, 38]}}, "undoped_seebeck_coefficient_microvolt_per_K": {"300 K": -453, "600 K": -262, "900 K": -189}, "undoped_seebeck_coefficient_with_scattering_by_density_of_states_microvolt_per_K": {"300 K": -1025, "600 K": -536, "900 K": -362}, "undoped_seebeck_coefficient_by_axis_microvolt_per_K": {"a": {"300 K": -740, "600 K": -331, "900 K": -224}, "c": {"300 K": null, "600 K": -170, "900 K": -134}}, "undoped_conductivity_over_relaxation_time_1e18_per_ohm_m_s": {"300 K": 4.2e-06, "600 K": 0.006, "900 K": 0.088}, "undoped_conductivity_over_relaxation_time_by_axis_1e18_per_ohm_m_s": {"a": {"300 K": 3.2e-06, "600 K": 0.0052, "900 K": 0.08}, "c": {"300 K": 6.3e-06, "600 K": 0.0078, "900 K": 0.1}}, "undoped_carriers_of_each_sign_per_cm3": {"300 K": 12000000000000.0, "600 K": 2.1e+16, "900 K": 3.7e+17}, "fermi_level_below_the_valence_band_top_eV": {"300 K": [-0.05, 0.01, 0.11, 0.39], "600 K": [-0.18, -0.06, 0.09, 0.39], "900 K": [-0.33, -0.16, 0.04, 0.38]}, "conductivity_mass_in_electron_masses": {"300 K": [0.29, 0.31, 0.4, 0.64], "600 K": [0.39, 0.4, 0.46, 0.65], "900 K": [0.47, 0.47, 0.51, 0.66]}, "seebeck_mass_in_electron_masses": {"300 K": [0.52, 0.57, 0.66, 1.0], "600 K": [0.65, 0.66, 0.72, 1.0], "900 K": [0.74, 0.75, 0.79, 0.97]}, "highest_power_factor_over_relaxation_time_1e10_W_per_m_K2_s": {"300 K": 6.3, "600 K": 17, "900 K": 32}, "doping_at_that_power_factor_per_cm3": {"300 K": 4e+19, "600 K": 6e+20, "900 K": 5e+20}, "seebeck_coefficient_at_that_power_factor_microvolt_per_K": {"300 K": 135, "600 K": 76, "900 K": 114}, "with_a_coefficient_of_at_least_100_microvolt_per_K": {"highest_power_factor_over_relaxation_time_1e10_W_per_m_K2_s": {"600 K": null}, "doping_at_that_power_factor_per_cm3": {"600 K": null}, "seebeck_coefficient_at_that_power_factor_microvolt_per_K": {"600 K": null}}, "gap_of_these_bands_eV": 0.64}, "structure": {"cell": {"a": 3.865, "c": 33.489}, "sites": [["Ga", "6c", 0, 0, 0.2519], ["Ge", "6c", 0, 0, 0.1796], ["Se", "6c", 0, 0, 0.382]], "relaxed_in": "r²SCAN+rVV10", "starting_structure": "a calculated one, made by putting other elements into a structure from the Materials Project or the Crystallography Open Database and relaxing it with the learned potential PET-OMat"}, "ground_state": {"method": "r²SCAN+rVV10", "program": "dft", "energy_above_hull_meV_per_atom": 8, "magnetic_order": "none"}, "notes_on_the_results": {"notes": ["The undoped crystal's own electrons and holes change the coefficient by 10 μV/K or more up to 10¹⁸ per cm³ at 900 K, and the second set's often at heavier doping and lower temperature too. Those values hang on the gap, and on giving electrons and holes the same relaxation time. r²SCAN usually makes a gap too narrow. HSE06 gives these bands a gap of 0.98 eV.", "The bands have a gap of 0.64 eV, against a gap of 0.67 eV without spin–orbit coupling.", "Within 0.3 eV of their top, the valence bands have maxima at the zone-boundary point k = (0, 0, 1.5) (one valley), at Γ (one valley, 0.06 eV lower) and at the zone-boundary point k = (0, 0, 1.5) (one valley, 0.29 eV lower). Here k is in the reciprocal axes of the conventional cell. Valleys with a barrier of under 15 meV between them count as one. Where two bands cross, the interpolation can make the crossing look like a valley.", "The sums count the calculated bands' states within 1.2 eV of the band edges, with BoltzTraP2's limit on the Fermi function's argument (fd._FD_XMAX) set to 60. For the second set, our script finds the mean squared velocity at each energy in bins of 0.005 meV, on up to eight randomly shifted k-meshes.", "BoltzTraP2 interpolated the bands from 369 k-points that symmetry leaves distinct, and misses further points near the edges by about 1 meV. The crystal's lattice planes lie up to 11.2 Å apart, so each k-point near a band edge was put on a line of 16 across the zone, at right angles to those planes. As a check, the sums were repeated with lines of half as many, and with a Fourier series that is smoother from one line to the next, each time with other random shifts. That changes the given tables of Seebeck coefficients and conductivities by 3% or less, with a coefficient's size taken as at least 86 μV/K and at most 500. Any that it changes by over 5%, or doesn't give, is null, as is an axis's coefficient wherever its conductivity is. So is any mass or power factor that rests on one, or itself changes by over 10%, or whose best doping isn't settled.", "The undoped values hang on the gap, and the coefficient above all on the assumption that electrons and holes have the same relaxation time. At 300 and 600 K they hold only for a perfect crystal, since a real one's defects can outnumber so few carriers.", "The highest power factor is sought among the dopings of 10¹⁷ to 10²¹ per cm³ that give the coefficient the carriers' own sign, and leave the Fermi level within 0.5 eV of the gap. At 600 K its coefficient is under 100 μV/K in size, so the carriers' own conduction of heat would leave a poor thermoelectric.", "The remaining notes are on the crystal's structure and ground state.", "At its size, the gap in r²SCAN+rVV10 is typically 20 to 40% too narrow, by our tests, and can be under half the real one."]}, "run_times": {"this_property": ["r²SCAN single point, 2 runs (6 atoms): 5 s (100 k-points) and 10 s (338 k-points) on 4 vCPUs (AMD EPYC).", "r²SCAN single point with band energies, 2 runs (6 atoms, 169 k-points): 7 s (bands at 3 k-points) and 10 s (bands at 88 k-points) on 4 vCPUs (AMD EPYC).", "r²SCAN+SOC single point with band energies, 3 runs (6 atoms, 128 k-points): from 8 s (bands at 42 k-points) to 9 s (bands at 51 k-points) on 16 vCPUs, summing to 25 s.", "r²SCAN+SOC single point with band energies (6 atoms, 128 k-points, bands at 3 k-points): 12 s on 4 vCPUs (AMD EPYC).", "r²SCAN+SOC single point with band energies, 2 runs (6 atoms, 128 k-points, bands at 141 k-points): 61 s to 4.7 min each on 4 vCPUs (Intel Xeon).", "BoltzTraP2, band interpolation and Boltzmann transport, 3 runs (6 atoms, 5 bands): from 22 s (209 irreducible k-points) to 28 s (369 irreducible k-points) on 4 vCPUs (AMD EPYC), summing to 72 s.", "BoltzTraP2, band interpolation and search for valleys (6 atoms, 5 bands, 93 irreducible k-points): 11 s on 4 vCPUs (AMD EPYC).", "Together these used 38 vCPU-minutes."]}}